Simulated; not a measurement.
{"formula": "C10H12Br4O", "space_group": "P2_1", "property": "band gap", "method": {"name": "HSE06, without phonons or spin–orbit coupling, but for the values that name the coupling", "program": "dft", "known_error": "In our tests on crystals of molecules or rare-gas atoms, HSE06's gap was 2 to 4.6 eV narrower than our G₀W₀'s and 3.8 narrower than one measured band gap, though 0.3 above one edge of absorption."}, "notes": ["HSE06's band edges were sought on its k-mesh, at points where the ground state's bands lie at or near their edges, and where its own levels pointed to a narrower gap. So a place that symmetry doesn't fix is usually taken from those bands, and is only rough.", "Coordinates of k are in the reciprocal axes of the conventional cell."], "structure": {"cell": {"a": 8.777, "b": 7.578, "c": 9.447, "beta": 91.77}, "sites": [["C", "2a", 0.0099, 0, 0.1272], ["C", "2a", 0.1109, 0.0338, 0.3762], ["C", "2a", 0.1283, 0.0116, 0.2181], ["C", "2a", 0.1566, 0.2269, 0.4121], ["C", "2a", 0.2502, 0.9339, 0.4331], ["C", "2a", 0.299, 0.0228, 0.188], ["C", "2a", 0.3322, 0.2267, 0.3989], ["C", "2a", 0.3397, 0.186, 0.1001], ["C", "2a", 0.3667, 0.0401, 0.3441], ["C", "2a", 0.3664, 0.8646, 0.1099], ["H", "2a", 0.0018, 0.9934, 0.4162], ["H", "2a", 0.0978, 0.3173, 0.339], ["H", "2a", 0.1244, 0.2586, 0.5198], ["H", "2a", 0.3205, 0.1586, -0.0122], ["H", "2a", 0.2731, 0.3026, 0.1251], ["H", "2a", 0.3063, 0.8469, 0.0081], ["H", "2a", 0.3621, 0.7409, 0.1675], ["H", "2a", 0.3743, 0.3265, 0.3273], ["H", "2a", 0.3896, 0.2468, 0.5016], ["H", "2a", 0.4295, 0.5557, 0.5726], ["H", "2a", 0.4609, 0.215, 0.1174], ["H", "2a", 0.4854, 0.894, 0.0898], ["O", "2a", 0.4814, 0.4899, 0.6478], ["Br", "2a", 0.0269, 0.9985, 0.9283], ["Br", "2a", 0.1939, 0.4931, 0.813], ["Br", "2a", 0.2323, 0.6787, 0.3998], ["Br", "2a", 0.2845, 0.9583, 0.639]], "relaxed_in": "r²SCAN+rVV10", "starting_structure": "a measured one from the Crystallography Open Database"}, "values": {"band_gap_eV": 4.45, "gap_type": "indirect", "valence_top_at": "zone-boundary point k = (0.5, 0, 0)", "conduction_bottom_at": "zone-boundary point k = (0, 0.5, 0.5)", "least_direct_gap_eV": 4.6, "least_direct_gap_at": "near k = (0.29, 0.41, 0.32)", "band_gap_with_spin_orbit_eV": 4.44}, "ground_state": {"method": "r²SCAN+rVV10", "program": "dft", "energy_above_hull_meV_per_atom": 188, "band_gap_eV": 3.47, "magnetic_order": "none"}, "notes_on_the_results": {"notes": ["The gap with spin–orbit coupling is HSE06's, less the 0.01 eV that the coupling takes from the gap in r²SCAN on this structure."]}, "run_times": {"this_property": ["HSE06 single point with band energies (54 atoms, 12 k-points, bands at 7 k-points): 75 s on 16 vCPUs (Intel Xeon).", "r²SCAN single point, 2 runs (54 atoms): 17 s (3×3×3 k-mesh) and 26 s (75 k-points) on 16 vCPUs (Intel Xeon).", "r²SCAN single point with band energies, 4 runs (54 atoms, 3×3×3 k-mesh): from 28 s (bands at 15 k-points) to 62 s (bands at 70 k-points) on 16 vCPUs (Intel Xeon), summing to 2.7 min.", "r²SCAN+SOC single point with band energies (54 atoms, 3×3×3 k-mesh, with a search for the band edges over many further k-points): 3.7 min on 16 vCPUs (Intel Xeon).", "Together these used 2.2 vCPU-hours.", "Of these, the runs added for a study of the band edges with spin–orbit coupling (methods run: r²SCAN, r²SCAN+SOC) used 1.9 vCPU-hours.", "A calculation may also rest on runs that weren't added for it."]}}